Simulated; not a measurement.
{"formula": "SrLaAgSe2S", "space_group": "Cmcm", "property": "point defect", "of": {"defect": "interstitial H"}, "method": {"name": "HSE06 supercell at one k-point, with the atoms held where r²SCAN+rVV10 left them after a search in PBEsol, and corrected for its size", "program": "VASP 6.6.1, with our DFT code for the band gap and the permittivities, and pydefect 0.10.1 for the correction", "known_error": "Hydrogen's levels were 0.09 eV from measured ones on average in eight semiconductors."}, "notes": ["Charges from +1 to −1 were calculated, in a supercell of 60 atoms whose images lie 10.8 Å apart. There, at one mean-value k-point, away from Γ, VASP relaxed eleven defect structures with PBEsol, and then, with r²SCAN+rVV10, the best at each charge that the defect held. A relaxation stops, often at its first step in the second functional, once it is predicted to gain under 4 meV more in the first or 8 meV in the second, and that gain is counted. One that runs out of steps may have up to 50 meV left. The size correction (after Kumagai and Oba) uses a static permittivity of 12.6 to 18.0 by axis.", "Only its likeliest places were calculated, so a lower one may have been missed. Only the nearest neighbours are listed, so longer bonds may be left out.", "The remaining notes are on the crystal's structure and ground state.", "r²SCAN+rVV10 puts Cu's and Ag's filled d levels too high, so such a compound's gap is typically 0.6 to 1.1 eV too narrow, and can close."], "caution": "Some of these results are doubtful; see the notes after them.", "structure": {"cell": {"a": 4.251, "b": 13.63, "c": 10.77}, "sites": [["Ag", "4c", 0, 0.4772, 0.25], ["Sr", "4c", 0, 0.7426, 0.25], ["La", "4a", 0, 0, 0], ["Se", "8f", 0, 0.352, 0.065], ["S", "4c", 0, 0.0852, 0.25]], "relaxed_in": "r²SCAN+rVV10", "starting_structure": "a calculated one from the Open Quantum Materials Database"}, "values": {"host_band_gap_eV": 2.31, "stable_charges": [1, -1], "transition_levels": [{"charges": "+1/-1", "above_valence_band_eV": 1.45, "below_conduction_band_eV": 0.86}]}, "ground_state": {"method": "r²SCAN+rVV10", "program": "our DFT code", "energy_above_hull_meV_per_atom": 26, "magnetic_order": "none"}, "notes_on_the_results": {"notes": ["VASP then ran HSE06 on four of the defect's structures and on the perfect cell, with the atoms held. Those are the states that were stable in r²SCAN or might become so, and the hybrid hasn't tested any other charge. The valence-band top is the perfect cell's highest level, moved by r²SCAN's step from its k-point to the true top, and the gap of 2.3 eV is HSE06's by our DFT code.", "As the Fermi level rises through the gap, the defect's charge goes from +1 to −1. (+1/−1) lies 1.45 eV above the valence-band top and 0.86 eV below the conduction-band bottom. It takes more than one electron at once (negative U), and there the charge 0 lies 0.37 eV higher.", "Counting from the valence-band top, the study from r²SCAN+rVV10's energies, in the same gap, has (+1/−1) at 1.34 eV.", "At a charge of +1, it has 1 Se at 1.50 Å. At a charge of −1, it has 1 Ag at 1.89 Å and 2 La at 2.28 Å.", "Much of the conduction-band bottom lies on La, whose 4f levels r²SCAN+rVV10 misplaces, so the defect's levels are less sure than usual."]}, "run_times": {"this_property": ["Our DFT code, r²SCAN single point, 2 runs (12 atoms): 12 s (48 k-points) and 20 s (144 k-points) on 4 vCPUs (AMD EPYC).", "Our DFT code, r²SCAN single point with band energies, 2 runs (12 atoms, 48 k-points): 16 s (bands at 16 k-points) and 19 s (bands at 52 k-points) on 4 vCPUs (AMD EPYC).", "Our DFT code, HSE06 single point with band energies (12 atoms, 48 k-points, bands at 2 k-points): 2.5 min on 16 vCPUs (AMD EPYC).", "Our DFT code, r²SCAN single point with band energies (12 atoms, 96 k-points, bands at 4 k-points): 20 s on 4 vCPUs (AMD EPYC).", "Our DFT code, r²SCAN DFPT Γ-point phonons, permittivity and Born charges with their ground state (12 atoms, 81 k-points, further k-points of its own for the field's response): 72 s on 16 vCPUs (AMD EPYC).", "pydefect, finite-size charge corrections, 18 runs: 2 to 3 s each on 4 vCPUs (AMD EPYC), summing to 42 s.", "Its runs, timed or not, include those on the perfect crystal, and the semilocal search for the defect's structures."]}}